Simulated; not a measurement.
{"film": "amorphous Ga–Sn oxide (Ga:Sn = 1:1)", "defect": "one H in an oxygen vacancy", "method": "Plane-wave PAW DFT in our DFT code, at the one k-point (¼, ¼, ¼) and at the film's own fixed lattice. r²SCAN found the structures, with the middle of a smooth cutoff at 330 eV in the searches and then at 540 eV. HSE06, DD-PBE0 and HISS are single points at those structures, at 510 eV. DD-PBE0 has 1/ε∞ = 0.279 of exact exchange, by the film's calculated ε∞, and HISS is a double range-separated hybrid. An even number of electrons was relaxed without spin, and then tested for a lower magnetic state in r²SCAN, but in the hybrids only at saddles with a narrow gap. \"HSE06, relaxed\" is no single point, but has each structure converged again in HSE06. At each charge DFT relaxed starting structures about the site, and for a full shell that stayed there a learned potential proposed more. The lowest form at the site was taken, which needn't be the lowest in the cell. Where hops were searched, it then settled, step by step, into any lower minimum that it reaches with its electrons kept, either over less than 0.2 eV or, if that minimum is no hop away, by a way no higher than its lowest hop. Values are for the settled form unless they say otherwise. Only forms with the H on metal were searched, and a hydroxyl beside trapped electrons may lie lower, as one did by 1.1 eV in r²SCAN in a cell of amorphous SnO₂. Further electrons count as the defect's if a metal within 4.2 Å of the H has a good share of them, so their trap may be a new bond beside it. Some starts at −1 moved metals, an O or the H by 1 to 3 Å to make room for one, and how fast such a form arises is unknown. The learned potential followed up only the first round of those starts, and only where that gave a new or lower form. A formation energy has the Fermi level at the conduction edge, counts O from ½O₂ and H from ½H₂ at rest, and has Kumagai and Oba's correction for a charge's images. A level (q/q′) is the Fermi level at which those charges tie. Levels are counted from the same method's conduction edge in the perfect cell, with its atoms at rest, so a negative one is in the gap and a positive one in the band. A hop moves an O or H by over 1.5 Å to another site, or changes what an H is bonded to. It keeps any trapped electrons at every minimum and saddle on its way, and in r²SCAN has a barrier back of at least 0.15 eV. Its barrier is r²SCAN's highest saddle over the start, with no zero-point energy or correction for images. Where it has several, those within 0.1 eV of that one were tested too, and some lower ones, as where its prefactor is large. Its rate adds the waiting time over any of them that lengthens the wait by a quarter or more in some method. An untested one may still be the slowest. A rate is along that one way, and counts no time in any minimum but the start. A hop's end may fall further. A single hop may be undone, so these aren't the activation energies of diffusion. Rates are from harmonic transition-state theory with quantum modes and no thermal expansion, times Skodje and Truhlar's tunnelling factor for a parabolic barrier. A prefactor is one saddle's rate divided by exp(−barrier/kT), so it includes the zero-point energy, which the barrier leaves out. Every method's rate has r²SCAN's prefactor, in which any other mode within 15 cm⁻¹ of zero counts as 15. A site that has no such form, as one that traps nothing, has no value. A hop is a site's lowest of its sort in r²SCAN, even where the defect would sooner ionise. A site has no value where none of that sort was converged, and may have none where its search suggests a lower one, so those that have one needn't be typical. Nor has it one in a method in which the hop is shallow, with a filled level at its start or a counted saddle over the conduction edge or within 0.3 eV of it. Two sites of a cell that give the same values, as where they lead to one form, count once. Each quantity is over the sites that have it in all the methods shown, and a method that lacks over a fifth of its sites isn't shown. Sites are grouped by the metals about the vacant site, the hydroxyl's O or the hydride, and for a level about the O that was taken out.", "film's_making": "The film is modelled by 6 cubic and periodic cells of 154 atoms, with no surface and no hydrogen of their own. They're fully oxidised (Ga at +3, Sn at +4), so no cation dopes them, and they have no carriers. A learned potential cooled each from a melt, at 30 K/ps from 1,900 to 700 K, at no pressure. Its cations began mixed at random, and cells so small can't show whether they would separate. r²SCAN relaxed the cells to zero pressure, though a cube keeps a shear stress, mostly of 1 to 2 GPa, and aged them: it put a vacancy (neutral, and +2) or a proton at each O, or a hydride beside each metal atom, relaxed, undid that and relaxed again, and kept forms that were over 0.04 eV lower with no O–O or metal–metal bond. A wider search can still find lower ones. A sputtered or ALD film isn't made so, and its structure may differ.", "known_errors": {"levels": "A random sample of defects was repeated, across some tens of amorphous oxides of In or Sn with various other cations. At the same structures, 34 r²SCAN levels differed in VASP by 0.03 eV, and 70 formation energies by 0.05 (root mean squares; 2 and 4% of the gap). From each method's conduction edge, 136 levels lay on average 0.53 eV higher in r²SCAN than in the RPA with G₀W₀'s edge, and 0.38 higher in HSE06 (20 and 14% of G₀W₀'s gap). DD-PBE0's and HISS's differed from the RPA's by 2 and 4% of it (root mean squares), though their gaps are 19 and 23% wider. None of those was a one-electron level, or that of a hydroxyl's own search. The following tests are of the same methods in amorphous In–Ga–Zn oxides, and not in this film. At 34 sites r²SCAN's search was repeated with twice the effort and another seed. Of their 60 forms, 49 kept their energy within 0.05 eV. Seven came out lower, by up to 0.4 eV (about 30% of r²SCAN's gap), and four higher, by up to 0.75. Forms in five compositions were relaxed again in cells eight times as large, in r²SCAN at the lower cutoff and with no new search. Some bare vacancies then gave their electrons to the band, and fell by 0.4 to 1.5 eV (30% of r²SCAN's gap or more), so the small cell can hold forms that a film wouldn't. They were all three neutral ones whose filled level lay within 0.3 eV of the conduction edge, three of 13 from there to 0.7, and seven of nine at +1 within 0.6, but none of 13 deeper forms. With electrons kept at the defect, 39 levels moved by 0.05 eV (root mean square; 4% of that gap), and 81 formation energies by 0.06, but 20 others, in which more than five atoms move over 0.5 Å, by 0.18 (15%). Those tests were made before starts that rearrange the film were added at −1. With about twice the starts, that form's energy then stayed within 0.05 eV at 11 of 16 sites, fell at two, by up to 0.7 eV (about half of r²SCAN's gap), and rose at three, by up to 0.5. In cells eight times as large, 20 forms with two electrons trapped beside one H were relaxed again too. Five of the nine whose filled level lay over r²SCAN's conduction edge or within 0.3 eV of it gave them to the band, but none of 11 deeper ones. With their electrons kept, their levels moved by 0.05 eV (root mean square; 3% of r²SCAN's gap).", "hops": "A random sample of defects was repeated, across some tens of amorphous oxides of In or Sn with various other cations. At the same structures, 55 r²SCAN barriers differed in VASP by 0.04 eV (root mean square; 5% of their mean). Against the RPA at the same structures, 227 barriers differed by 14% of their mean in r²SCAN, 8% in HSE06, 7% in DD-PBE0 and 18% in HISS (root mean squares). On average r²SCAN's were 7% lower, and HISS's 7% higher. The following tests are of the same methods in amorphous In–Ga–Zn oxides, and not in this film. At 34 sites r²SCAN's search was repeated with twice the effort and another seed. Of their 50 lowest barriers, 37 stayed within 0.05 eV. The rest moved by a median of 24%, and three several-fold, mostly as the defect began in another form. At the full cutoff and with opposite finite differences, 12 hops' r²SCAN prefactors moved by 0.08 of a decade (root mean square; 20%), but the harmonic approximation itself wasn't tested. Converged again in cells eight times as large, in r²SCAN at the lower cutoff, 61 barriers moved by 0.10 eV (root mean square; 12% of their mean), and most where the defect rearranges the film widely. Nine more had saddles whose filled level lay over r²SCAN's conduction edge or within 0.3 eV of it, and at least four of those ionised. Even with their electrons kept at the defect, the nine fell by 25% on average (17% in HSE06 at those structures), and two by over 75%."}, "lab_check": {"levels": "Nothing that this method gives for defects in this film has been checked against measurements. Against six measured amorphous oxides with Sn or Mg, HSE06's gaps were on average 31% too narrow, and HISS's and DD-PBE0's 12 and 15% off (root mean squares). What follows is of the same method in oxides of In, Ga and Zn alone. We found no measured thermodynamic level or formation energy of this defect in an amorphous film, so those and their trends with composition are unchecked. In crystalline ZnO, r²SCAN makes H on an O site a shallow donor, as is observed. Five of hydrogen's harmonic wavenumbers in crystalline ZnO and In₂O₃ were 5.3% from measured ones in r²SCAN (root mean square, with the stretches' anharmonicity taken out), which just misses our bar of 5%. This defect's two were 8% low and 5% high. HSE06's gap of amorphous InGaZnO₄ is 21% under measured ones, and DD-PBE0's and HISS's are 8 to 9% over.", "hops": "Nothing that this method gives for defects in this film has been checked against measurements. Against six measured amorphous oxides with Sn or Mg, HSE06's gaps were on average 31% too narrow, and HISS's and DD-PBE0's 12 and 15% off (root mean squares). What follows is of the same method in oxides of In, Ga and Zn alone. We found no measured barrier or rate that is known to be this defect's, so these values are unchecked. Models of films' anneals and transistors' drift that were built on like calculations have missed their tests against measurements."}, "density_g/cm³": 5.95, "sites": "6 in 6 cells, each chosen at random, apart from its cell's others", "mean_gap_eV": {"r²SCAN": 1.58, "HSE06": 2.63, "DD-PBE0": 3.62, "HISS": 3.63, "HSE06, relaxed": 2.71}, "sites_that_trap_no_further_electrons_in_r²SCAN,_which_alone_searched_them": 0, "other_sites_by_their_stable_charge_at_the_conduction_edge,_before_any_hop": {"r²SCAN": {"+1": 6}, "HSE06": {"+1": 6}, "DD-PBE0": {"+1": 3, "−1": 3}, "HISS": {"+1": 5, "−1": 1}, "HSE06, relaxed": {"+1": 5, "−1": 1}}, "sites_whose_lowest_way_out_found_in_r²SCAN_is_to_ionise,_by_charge": {"+1": 1}, "the level (+1/−1) from the conduction edge, in eV": {"sites": 6, "mean": {"r²SCAN": 0.59, "HSE06": 0.39, "DD-PBE0": -0.02, "HISS": 0.08, "HSE06, relaxed": 0.33}, "standard_deviation": {"r²SCAN": 0.15, "HSE06": 0.2, "DD-PBE0": 0.22, "HISS": 0.29, "HSE06, relaxed": 0.2}, "least": {"r²SCAN": 0.33, "HSE06": 0.0, "DD-PBE0": -0.44, "HISS": -0.46, "HSE06, relaxed": -0.06}, "most": {"r²SCAN": 0.75, "HSE06": 0.57, "DD-PBE0": 0.18, "HISS": 0.32, "HSE06, relaxed": 0.52}, "note": "At 2 of those 6 sites it rests on a form that is shallow in r²SCAN, with a filled level over the conduction edge or within 0.3 eV of it, and half or more of such forms ionised in a larger cell of an In–Ga–Zn oxide."}, "the level (+1/−1) from the conduction edge once each charge has made the most downhill of its lowest few hops, if any, in eV": {"sites": 6, "mean": {"r²SCAN": 0.73, "HSE06": 0.57, "DD-PBE0": 0.17, "HISS": 0.26, "HSE06, relaxed": 0.51}, "standard_deviation": {"r²SCAN": 0.38, "HSE06": 0.43, "DD-PBE0": 0.45, "HISS": 0.52, "HSE06, relaxed": 0.43}, "least": {"r²SCAN": 0.43, "HSE06": 0.13, "DD-PBE0": -0.33, "HISS": -0.43, "HSE06, relaxed": 0.07}, "most": {"r²SCAN": 1.47, "HSE06": 1.39, "DD-PBE0": 1.01, "HISS": 1.18, "HSE06, relaxed": 1.34}, "note": "At 2 of those 6 sites it rests on a form that is shallow in r²SCAN, with a filled level over the conduction edge or within 0.3 eV of it, and half or more of such forms ionised in a larger cell of an In–Ga–Zn oxide."}, "the formation energy at charge +1, in eV": {"sites": 6, "mean": {"r²SCAN": 3.22, "HSE06": 3.26, "DD-PBE0": 3.71, "HISS": 3.89, "HSE06, relaxed": 3.32}, "standard_deviation": {"r²SCAN": 0.38, "HSE06": 0.34, "DD-PBE0": 0.33, "HISS": 0.31, "HSE06, relaxed": 0.34}, "least": {"r²SCAN": 2.84, "HSE06": 2.91, "DD-PBE0": 3.39, "HISS": 3.62, "HSE06, relaxed": 2.96}, "most": {"r²SCAN": 3.79, "HSE06": 3.77, "DD-PBE0": 4.22, "HISS": 4.39, "HSE06, relaxed": 3.82}}, "the formation energy at charge −1, in eV": {"sites": 6, "mean": {"r²SCAN": 4.4, "HSE06": 4.04, "DD-PBE0": 3.68, "HISS": 4.06, "HSE06, relaxed": 3.98}, "standard_deviation": {"r²SCAN": 0.25, "HSE06": 0.37, "DD-PBE0": 0.41, "HISS": 0.59, "HSE06, relaxed": 0.36}, "least": {"r²SCAN": 4.08, "HSE06": 3.53, "DD-PBE0": 3.09, "HISS": 3.17, "HSE06, relaxed": 3.47}, "most": {"r²SCAN": 4.77, "HSE06": 4.59, "DD-PBE0": 4.29, "HISS": 4.97, "HSE06, relaxed": 4.52}, "note": "At 2 of those 6 sites it rests on a form that is shallow in r²SCAN, with a filled level over the conduction edge or within 0.3 eV of it, and half or more of such forms ionised in a larger cell of an In–Ga–Zn oxide."}, "the trapped electrons' Kohn–Sham level, where it's the highest filled one, at charge −1, from the conduction edge, in eV": {"sites": 6, "mean": {"r²SCAN": -0.42, "HSE06": -1.01, "DD-PBE0": -1.88, "HISS": -1.54, "HSE06, relaxed": -1.13}, "standard_deviation": {"r²SCAN": 0.27, "HSE06": 0.32, "DD-PBE0": 0.34, "HISS": 0.38, "HSE06, relaxed": 0.3}, "least": {"r²SCAN": -0.81, "HSE06": -1.43, "DD-PBE0": -2.31, "HISS": -2.03, "HSE06, relaxed": -1.57}, "most": {"r²SCAN": -0.05, "HSE06": -0.56, "DD-PBE0": -1.4, "HISS": -1.0, "HSE06, relaxed": -0.74}, "note": "It leaves out any site whose level is buried in the valence band in one of these methods, and so may be too shallow. At 2 of those 6 sites it rests on a form that is shallow in r²SCAN, with a filled level over the conduction edge or within 0.3 eV of it, and half or more of such forms ionised in a larger cell of an In–Ga–Zn oxide."}, "the energy of filling the same site's vacancy from H₂, from charge 0 to +1, for each H and with electrons at the conduction edge, in eV": {"sites": 6, "mean": {"r²SCAN": -0.46, "HSE06": -0.22, "DD-PBE0": 0.17, "HISS": 0.04, "HSE06, relaxed": -0.15}, "standard_deviation": {"r²SCAN": 0.51, "HSE06": 0.55, "DD-PBE0": 0.56, "HISS": 0.61, "HSE06, relaxed": 0.55}, "least": {"r²SCAN": -1.17, "HSE06": -0.99, "DD-PBE0": -0.63, "HISS": -0.86, "HSE06, relaxed": -0.94}, "most": {"r²SCAN": 0.33, "HSE06": 0.62, "DD-PBE0": 1.03, "HISS": 0.95, "HSE06, relaxed": 0.67}}, "the energy of filling the same site's vacancy from H₂, from charge +2 to +1, for each H and with electrons at the conduction edge, in eV": {"sites": 6, "mean": {"r²SCAN": -0.37, "HSE06": -0.48, "DD-PBE0": -0.92, "HISS": -0.93, "HSE06, relaxed": -0.53}, "standard_deviation": {"r²SCAN": 0.64, "HSE06": 0.66, "DD-PBE0": 0.66, "HISS": 0.71, "HSE06, relaxed": 0.66}, "least": {"r²SCAN": -1.49, "HSE06": -1.64, "DD-PBE0": -2.08, "HISS": -2.15, "HSE06, relaxed": -1.69}, "most": {"r²SCAN": 0.13, "HSE06": 0.05, "DD-PBE0": -0.37, "HISS": -0.35, "HSE06, relaxed": 0.0}}, "the barrier of the lowest hop found at charge +1 (from H on metal to a hydroxyl), in eV": {"sites": 5, "mean": {"r²SCAN": 1.13, "HSE06": 1.14, "DD-PBE0": 1.18, "HISS": 1.33, "HSE06, relaxed": 1.13}, "standard_deviation": {"r²SCAN": 0.15, "HSE06": 0.2, "DD-PBE0": 0.22, "HISS": 0.35, "HSE06, relaxed": 0.21}, "least": {"r²SCAN": 1.0, "HSE06": 0.95, "DD-PBE0": 0.94, "HISS": 0.87, "HSE06, relaxed": 0.96}, "most": {"r²SCAN": 1.36, "HSE06": 1.41, "DD-PBE0": 1.45, "HISS": 1.7, "HSE06, relaxed": 1.4}}, "log10 of the rate per second of the lowest hop found at charge +1 (from H on metal to a hydroxyl), at 100 °C": {"sites": 5, "mean": {"r²SCAN": -0.9, "HSE06": -1.1, "DD-PBE0": -1.6, "HISS": -3.7, "HSE06, relaxed": -0.9}, "standard_deviation": {"r²SCAN": 1.9, "HSE06": 2.3, "DD-PBE0": 2.5, "HISS": 4.0, "HSE06, relaxed": 2.4}}, "log10 of the rate per second of the lowest hop found at charge +1 (from H on metal to a hydroxyl), at 250 °C": {"sites": 5, "mean": {"r²SCAN": 3.0, "HSE06": 2.8, "DD-PBE0": 2.5, "HISS": 1.0, "HSE06, relaxed": 2.9}, "standard_deviation": {"r²SCAN": 1.4, "HSE06": 1.7, "DD-PBE0": 1.8, "HISS": 2.8, "HSE06, relaxed": 1.8}}, "log10 of the rate per second of the lowest hop found at charge +1 (from H on metal to a hydroxyl), at 400 °C": {"sites": 5, "mean": {"r²SCAN": 5.2, "HSE06": 5.1, "DD-PBE0": 4.8, "HISS": 3.7, "HSE06, relaxed": 5.2}, "standard_deviation": {"r²SCAN": 1.2, "HSE06": 1.3, "DD-PBE0": 1.4, "HISS": 2.1, "HSE06, relaxed": 1.4}}}